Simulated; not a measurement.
{"formula": "VO2", "space_group": "P2_1/c", "property": "vacancy", "of": {"defect": "O vacancy", "charge": 0}, "method": {"name": "r²SCAN+U (U = 1 eV on V) supercell, relaxed in a fixed cell", "program": "dft"}, "notes": ["Only the neutral defect was calculated, though in a crystal with a gap a charged one may cost less.", "An element's sites are numbered in the order in which the structure lists them.", "The remaining notes are on the crystal's structure and ground state.", "r²SCAN+U can choose the wrong magnetic order, or give one to a crystal that really has none.", "A U can give moments to a compound with one d electron that really has none, as it does the metal SrVO₃, and VO₂, whose ions really pair."], "caution": "The crystal's structure or ground state is in some doubt; see the notes after the results.", "values": {"formation_energy_with_its_atom_put_in_its_element_eV": null, "element_as": null, "change_of_net_moment_muB": null}, "structure": {"cell": {"a": 5.362, "b": 4.458, "c": 5.351, "beta": 111.95}, "sites": [["V", "4e", 0.2482, 0.01, 0.2363], ["O", "4e", 0.1021, 0.7019, 0.4053], ["O", "4e", 0.4018, 0.2006, 0.6085]], "relaxed_in": "r²SCAN+U (U = 1 eV on V)", "starting_structure": "a measured one from the Crystallography Open Database"}, "ground_state": {"method": "r²SCAN+U", "program": "dft", "energy_above_hull_meV_per_atom": 0, "magnetic_order": "ferromagnetic", "kind_of_order_is_decided_in_this_method": false}, "notes_on_the_results": {"notes": ["Its energy isn't settled. A starting structure with its electrons or holes on the nearest atoms with a U didn't finish. That site's lowest other start ends with little or no gap above its highest filled level, so they may be spread through a band, and the energy far too high. In a supercell of 96 atoms that repeats every 10.7 Å, the calculation gave 3.25 eV for the vacancy on O1, against O₂'s fitted energy. The vacancy is set against the supercell relaxed without it, which lies 0.02 eV under the undistorted crystal. The cell's net moment changed by +2.00 μB. A lone vacancy's energy in this crystal may be very different, so nothing here counts as a value. A learned potential (PET-OMat) gave DFT its first guess.", "The remaining notes are on the crystal's structure and ground state.", "The magnetic order is undecided, since the lowest states are too close to rank with confidence.", "The gap depends on the order: in r²SCAN+U and on the same k-points, another state, with opposed spins and no net moment, has a gap that is 0.41 eV wider."]}, "run_times": {"this_property": ["The learned potential PET-OMat, relaxations of a supercell with a vacancy (95 atoms, 2 defect positions): 53 s on 16 vCPUs (AMD EPYC).", "r²SCAN+U relaxation in a fixed cell, with its SCF unconverged, 3 runs (95 atoms, 16 k-points, spin-polarised): from 15 min to 63 min (2 steps) on 16 vCPUs, summing to 1.9 h.", "r²SCAN+U relaxation in a fixed cell, unfinished (95 atoms, 16 k-points, spin-polarised): 5.0 h on 32 vCPUs (AMD EPYC).", "r²SCAN+U relaxation in a fixed cell, 4 runs (16 k-points, spin-polarised): from 22 min (96 atoms, 4 steps) to 4.2 h (95 atoms, 18 steps) on 16 vCPUs (Intel Xeon), summing to 8.7 h.", "r²SCAN+U single point (12 atoms, 128 k-points, spin-polarised): 33 s on 4 vCPUs (Intel Xeon).", "r²SCAN+U single point (12 atoms, 360 k-points, spin-polarised): 27 s on 16 vCPUs (Intel Xeon).", "r²SCAN+U single point, 3 runs (45 k-points, spin-polarised): from 10 min (96 atoms) to 15 min (95 atoms) on 32 vCPUs, summing to 40 min.", "Together these used 352 vCPU-hours.", "Its runs, timed or not, include those on the perfect crystal, but not any shared ones behind its element's energy."]}}